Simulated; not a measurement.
{"formula": "AlMoO3", "space_group": "P2_1/m", "property": "refractive index and optical absorption", "method": {"name": "r²SCAN+U by independent particles, moved to HSE06's gap, without excitons, local fields, phonons or spin–orbit coupling", "program": "our DFT code", "known_error": "We have no test on magnets, and in our tests on 54 other crystals with direct gaps over 1.2 eV, it missed the refractive index measured below the gap by 3% on average."}, "notes": ["In a magnet one shift for all transitions is crude, and those within an ion's own shell, which colour many such crystals, are missing.", "The onsets share the error of HSE06's gap. In our one test on a magnet of a 4d or 5d metal HSE06's gap was about 2 eV wider than the measured one, and in 44 magnetic insulators of 3d metals it missed by 0.7 eV on average.", "The remaining notes are on the crystal's structure and ground state.", "The gap in r²SCAN+U may be too narrow, but a U on Mo or W can also open a gap in a crystal that is really a metal.", "r²SCAN+U can choose the wrong magnetic order, or give one to a crystal that really has none.", "In r²SCAN+U, our DFT code puts Mo₂O₃, of which our lists have no measured sample, 0.2 eV per Mo below a mixture of Mo and MoO₂, while VASP, whose U acts on differently defined d orbitals, puts it 0.1 above. So the energy of a reaction in which trivalent Mo changes its valence is unsure by a few tenths of an eV per Mo, which can bear on the energy above the hull."], "caution": "Some of these results are doubtful; see the notes after them.", "values": {"refractive_index_at_long_wavelengths": 2.02, "electronic_permittivity": 4.08, "refractive_index_at_589_nm": 2.08, "refractive_index_at_589_nm_by_polarisation": {"at 5° from a": 2.02, "nearly perpendicular to the ab plane": 2.07, "along b": 2.16}, "birefringence_at_long_wavelengths": 0.12, "birefringence_at_589_nm": 0.142, "abbe_number": 21, "onset_of_direct_absorption_at_1_per_μm_eV": 3.46, "onset_above_band_gap_eV": 0.42, "onset_of_direct_absorption_at_10_per_μm_eV": 3.84, "direct_absorption_at_589_nm_per_μm": 0, "efficiency_of_an_ideal_solar_cell_0.5_μm_thick_by_direct_absorption_percent": 1.8}, "structure": {"cell": {"a": 5.122, "b": 3.305, "c": 7.214, "beta": 102.64}, "sites": [["Al", "2e", -0.0018, 0.25, 0.1674], ["Mo", "2e", 0.5034, 0.25, 0.6748], ["O", "2e", 0.261, 0.25, 0.391], ["O", "2e", 0.6933, 0.25, 0.2356], ["O", "2e", 0.8741, 0.25, 0.891]], "relaxed_in": "r²SCAN+U (U = 2.7 eV on Mo)", "starting_structure": "a calculated one from the Alexandria database"}, "ground_state": {"method": "r²SCAN+U", "program": "our DFT code", "energy_above_hull_meV_per_atom": 89, "magnetic_order": "antiferromagnetic"}, "notes_on_the_results": {"notes": ["Every transition is moved down by 0.42 eV, which makes the least direct gap 3.09 eV, as in HSE06. The band gap in HSE06 is 3.03 eV, and without phonons nothing is absorbed between the two.", "The transition across r²SCAN+U's least direct gap is weak: its Kane energy 2|p|²/m is 0.02 eV, as a mean over polarisations. That is summed over the 2 transitions within about 0.03 eV of the lowest. The first transition at that point whose mean Kane energy is 1 eV or more lies 2.78 eV higher.", "Direct absorption that is under 1 per μm, but can still matter in a thick piece, begins at the least direct gap of 3.09 eV.", "Some polarisation reaches 1 per μm at 3.27 eV, and at 3.53 eV all of them do, a spread of 0.26 eV. The first polarisation lies at 45° from a and the last at 10° from c, 68° apart.", "Up to 10 eV, the mean ε₂, smoothed, has peaks of 1.6 at 4.0 eV, 1.6 at 4.7 eV, 5.2 at 7.1 eV and 5.3 at 8.1 eV.", "Sunlight (AM1.5G) offers 1.7 mA/cm² above the band gap of 3.03 eV, of which a film 500 nm thick on a mirror, with no reflection at its front, absorbs 0.7 by direct transitions. With only the radiative loss of a perfect absorber with that gap, a film's efficiency would be 1.8%.", "HSE06 can hold up moments and open a false gap in a compound of a 4d or 5d metal that is really a metal, as many ruthenates and molybdates are.", "The remaining notes are on the crystal's structure and ground state.", "A U works against bonds between atoms of Mo or W, and favours moments in their place: in our tests with r²SCAN, it removed the pairs of MoO₂'s measured structure, and took the real La₂Mo₂O₇ from 9 to 67 meV per atom above the hull. Here such atoms have moments and lie near enough to bond, so those moments, the structure and any gap may be false, and the crystal may seem more stable than it is."]}, "run_times": {"this_property": ["Our DFT code, HSE06 single point with band energies (20 atoms, 24 k-points, bands at 7 k-points, spin-polarised): 66 s on 16 vCPUs (Intel Xeon).", "Our DFT code, PBEsol+U single point (20 atoms, 15 k-points, spin-polarised): 5 s on 4 vCPUs (AMD EPYC 9R45).", "Our DFT code, HSE06 single point (20 atoms, 24 k-points, spin-polarised): 90 s on 16 vCPUs (Intel Xeon).", "Our DFT code, r²SCAN+U single point with independent-particle optics, 2 runs (20 atoms, 168 k-points, spin-polarised): 18 s (1 k-point for the optics, 53 empty bands) and 10 min (75 empty bands) on 16 vCPUs (AMD EPYC).", "Together these used 3.5 vCPU-hours."]}}